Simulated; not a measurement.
{"formula": "RbMn(SeO4)2", "space_group": "P-1", "property": "refractive index and optical absorption", "method": {"name": "r²SCAN by independent particles, moved to HSE06's gap, without excitons, local fields, phonons or spin–orbit coupling", "program": "dft", "known_error": "We have no test on magnets, and in our tests on 54 other crystals with direct gaps over 1.2 eV, it missed the refractive index measured below the gap by 3% on average."}, "notes": ["The onsets share the error of HSE06's gap. In our tests on 44 magnetic insulators of 3d metals, HSE06 missed the measured gap, mostly an edge of absorption, by 0.7 eV on average, and was usually too wide.", "The remaining notes are on the crystal's structure and ground state.", "r²SCAN can choose the wrong magnetic order, or give one to a crystal that really has none."], "caution": "Some of these results are doubtful; see the notes after them.", "values": {"refractive_index_at_long_wavelengths": 1.75, "electronic_permittivity": 3.06, "refractive_index_at_589_nm": 1.79, "refractive_index_at_589_nm_by_polarisation": {"at 23° from c": 1.74, "at 33° from a": 1.78, "at 59° from b": 1.85}, "birefringence_at_long_wavelengths": 0.075, "birefringence_at_589_nm": 0.103, "abbe_number": 19, "onset_of_direct_absorption_at_1_per_μm_eV": 3.16, "onset_above_band_gap_eV": 0.0, "onset_of_direct_absorption_at_10_per_μm_eV": 3.2, "direct_absorption_at_589_nm_per_μm": 0, "efficiency_of_an_ideal_solar_cell_0.5_μm_thick_by_direct_absorption_percent": 2.0}, "structure": {"cell": {"a": 4.854, "b": 5.043, "c": 8.322, "alpha": 82.46, "beta": 84.94, "gamma": 67.78}, "sites": [["Rb", "1a", 0, 0, 0], ["Mn", "1b", 0, 0, 0.5], ["Se", "2i", 0.386, 0.3731, 0.3059], ["O", "2i", 0.2424, 0.7792, 0.6785], ["O", "2i", 0.2353, 0.2335, 0.4655], ["O", "2i", 0.2858, 0.7175, 0.3228], ["O", "2i", 0.3139, 0.3173, 0.1305]], "relaxed_in": "r²SCAN", "starting_structure": "a calculated one from the Open Quantum Materials Database"}, "ground_state": {"method": "r²SCAN", "program": "dft", "energy_above_hull_meV_per_atom": 29, "magnetic_order": "antiferromagnetic"}, "notes_on_the_results": {"notes": ["Every transition is moved up by 1.89 eV, which makes the least direct gap 3.16 eV, as in HSE06. That is also its band gap.", "The transition across r²SCAN's least direct gap is forbidden or nearly so: its Kane energy 2|p|²/m is under 0.01 eV. No transition at that point up to 3.0 eV higher has a mean Kane energy of 1 eV. But absorption is strong just above that gap, so the transition across the least direct gap doesn't describe the edge.", "Some polarisation reaches 1 per μm at 3.16 eV, but from 3.54 to 4.29 eV none does, and only at 4.68 eV do they all. The first polarisation lies at 53° from b and the last at 53° from b, 22° apart. In between, the strongest absorption falls back to 0.00 per μm, at 3.68 eV.", "Up to 10 eV, the mean ε₂, smoothed by 0.1 eV, has peaks of 1.1 at 3.3 eV, 1.1 at 5.1 eV, 2.1 at 6.5 eV and 2.4 at 8.4 eV.", "Sunlight (AM1.5G) offers 1.2 mA/cm² above the band gap of 3.16 eV, of which a film 500 nm thick on a mirror, with no reflection at its front, absorbs 0.8. With only the radiative loss of a perfect absorber with that gap, a film's efficiency would be 2.0%. That is as uncertain as the absorption near the edge.", "The shift exceeds the gap that it corrects, so the strength of the absorption near the edge is uncertain. Where that absorption is strong, the index is uncertain too, even at long wavelengths. In a magnet one shift for all transitions is crude, and those within an ion's own shell, which colour many such crystals, are missing.", "A weaker band lies below the main absorption, and the onset at 1 per μm may be either's.", "The remaining notes are on the crystal's structure and ground state.", "Without a U, the gap in r²SCAN of a compound with moments on an open d shell can be several times too narrow."]}, "run_times": {"this_property": ["HSE06 single point with band energies (24 atoms, 24 k-points, bands at 5 k-points, spin-polarised): 99 s on 16 vCPUs (Intel Xeon).", "r²SCAN single point with independent-particle optics (24 atoms, 112 k-points, 192 bands, k·p interpolation between the k-points, spin-polarised): 2.9 min on 16 vCPUs (Intel Xeon).", "r²SCAN single point with independent-particle optics (24 atoms, 112 k-points, 1 k-point for the optics, 42 empty bands, spin-polarised): 2.7 min on 16 vCPUs (Intel Xeon).", "Together these used 1.9 vCPU-hours."]}}